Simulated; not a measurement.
{"formula": "Ba2GaAsTe5", "space_group": "Pnma", "property": "refractive index and optical absorption", "method": {"name": "r²SCAN+rVV10 by independent particles, moved to HSE06's gap, without excitons, local fields, phonons or spin–orbit coupling", "program": "dft", "known_error": "In our tests on 54 crystals with direct gaps over 1.2 eV, it missed the refractive index measured below the gap by 3% on average, while Abbe numbers were about a quarter too high, and absorption near the edge was often only half the measured."}, "notes": ["Local fields, which are strong in a molecule or a molecular ion, would lower the index most along its bonds, and can halve the birefringence. If p, d or f levels of Te form a band edge, spin–orbit coupling mixes them, which can brighten a weak or forbidden transition, though not one that parity forbids.", "The onsets share the error of HSE06's gap. In our tests on 150 semiconductors to which it gave 1 to 4 eV, HSE06 missed the measured gap by 0.3 eV on average, and was up to about 1 eV too narrow in ionic ones.", "Coordinates of k are in the reciprocal axes of the conventional cell.", "The remaining notes are on the crystal's structure and ground state.", "The gap in r²SCAN+rVV10 is typically 20 to 30% too narrow, by our tests.", "With spin–orbit coupling a gap in r²SCAN+rVV10 is usually too narrow, so it needn't be nearer the real one than the gap without."], "caution": "Some of these results are doubtful; see the notes after them.", "structure": {"cell": {"a": 13.58, "b": 9.47, "c": 9.775}, "sites": [["Ba", "8d", 0.1745, 0.0069, 0.1296], ["Ga", "4c", 0.4017, 0.25, 0.3394], ["As", "4c", 0.4629, 0.25, 0.992], ["Te", "4c", 0.0121, 0.25, 0.9453], ["Te", "4c", 0.2161, 0.25, 0.4017], ["Te", "4c", 0.2834, 0.25, 0.8928], ["Te", "8d", 0.0563, 0.5377, 0.6721]], "relaxed_in": "r²SCAN+rVV10", "starting_structure": "a guess, made by putting other elements into another crystal's structure, and relaxing or resizing it with learned potentials"}, "values": {"refractive_index_at_long_wavelengths": 2.97, "electronic_permittivity": 8.82, "refractive_index_at_589_nm": 3.7, "refractive_index_at_589_nm_by_polarisation": {"along a": 3.32, "along b": 3.85, "along c": 3.92}, "birefringence_at_long_wavelengths": 0.107, "birefringence_at_589_nm": 0.599, "abbe_number": null, "onset_of_direct_absorption_at_1_per_μm_eV": 1.82, "onset_above_band_gap_eV": 0.19, "onset_of_direct_absorption_at_10_per_μm_eV": 2.11, "direct_absorption_at_589_nm_per_μm": 9.9, "efficiency_of_an_ideal_solar_cell_0.5_μm_thick_by_direct_absorption_percent": 23.5}, "ground_state": {"method": "r²SCAN+rVV10", "program": "dft", "energy_above_hull_meV_per_atom": 0, "magnetic_order": "none"}, "notes_on_the_results": {"notes": ["Every transition is moved up by 0.40 eV, which makes the least direct gap 1.79 eV, as in HSE06. The band gap in HSE06 is 1.63 eV, and without phonons nothing is absorbed between the two.", "The transition across r²SCAN+rVV10's least direct gap, at a point near k = (0.42, 0, 0.39), is weak: its Kane energy 2|p|²/m is 0.37 eV, as a mean over polarisations (1.1 along a, 0.00 along b and 0.02 along c). The first transition at that point whose mean Kane energy is 1 eV or more lies 0.09 eV higher.", "The polarisations' onsets lie close together: their spread, from where one reaches 1 per μm to where all do, is 0.06 eV.", "Up to 9 eV, the mean ε₂, smoothed by 0.1 eV, has peaks of 9.7 at 3.5 eV and 11 at 5.2 eV.", "Light of 589 nm lies above the direct gap, so the index there is the real part of a complex one, which we haven't tested and which can change fast with the wavelength. The mean index rises by 0.0334 from 656 to 486 nm, for an Abbe number of 80.8, which doesn't count, since the crystal absorbs at or near those wavelengths.", "Sunlight (AM1.5G) offers 24.6 mA/cm² above the band gap of 1.63 eV, of which a film 500 nm thick on a mirror, with no reflection at its front, absorbs 19.2 by direct transitions. With only the radiative loss of a perfect absorber with that gap, a film's efficiency would be 23.5%.", "Spin–orbit coupling, which is left out, narrows the least direct gap by 0.16 eV, and may move the onsets by as much. The absorption at 589 nm could then be much stronger.", "The remaining notes are on the crystal's structure and ground state.", "The ground state's band edges weren't searched for again with spin–orbit coupling, so its gap with that may be too wide."]}, "run_times": {"this_property": ["HSE06 single point with band energies (36 atoms, 4 k-points, bands at 8 k-points): 96 s on 32 vCPUs (Intel Xeon).", "r²SCAN+rVV10 single point with independent-particle optics (36 atoms, 18 k-points, 509 bands, k·p interpolation between the k-points): 2.7 min on 16 vCPUs (Intel Xeon).", "r²SCAN+rVV10 single point with independent-particle optics (36 atoms, 18 k-points, 1 k-point for the optics, 100 empty bands): 66 s on 16 vCPUs (Intel Xeon).", "Together these used 1.9 vCPU-hours."]}}